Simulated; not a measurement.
{"series": "surface segregation, as its sublattice changes (dopant: N; crystal: 4H-SiC; face: (11-20); cover: H)", "what_changes": "its sublattice", "about": "These values are gathered from the members' own records, and the series may have further members that aren't given here. A pair of members is compared in the methods that have both. The methods disagree on it if two put it in opposite orders, each by more than any stated margin, and it's otherwise too close to tell if one is within that margin. Signs are counted likewise. A percentage is null where the mean size is within the margin. Agreement between methods doesn't show that they're right.", "quantities": [{"quantity": "the segregation energy from a deep layer to the lowest site in the outermost layer of the atoms that it replaces, with any cover left in place, in eV", "methods_and_checks": ["Plane-wave PAW DFT on slabs in the DFT code, with no zero-point terms. The structures were relaxed with r²SCAN+rVV10, and any other method is a single point on those. This sort of step missed our check against measurements. Against 6 measured segregation enthalpies on Si(001) and Ge(001), r²SCAN+rVV10 was off by 0.29 eV on average (53% of their mean size), and too low in 4. On the same structures the error was 0.30 eV (53%) in HSE06-D3(BJ), 0.26 eV (47%) in rev-vdW-DF2, 0.28 eV (51%) in RPBE. Of 9 differences over 0.3 eV between those cases, r²SCAN+rVV10 had the right sign in 8, and was off by 0.39 eV (72%) on average. The references are all one laboratory's, from growth that may not have reached equilibrium, and no compound was checked. RPBE has no dispersion term, so can put a state that dispersion binds, as it does a large adsorbed molecule, far too high. The methods' agreement is therefore also counted without it. "], "members": [{"member": "C sites", "note": "Its own record lists a doubt. The program warned of one of its states in HSE06-D3(BJ).", "r²SCAN+rVV10": 0.27, "HSE06-D3(BJ)": 0.22, "rev-vdW-DF2": 0.28, "RPBE": 0.27}, {"member": "Si sites", "note": "Its own record lists a doubt.", "r²SCAN+rVV10": -2.51, "HSE06-D3(BJ)": -2.7, "rev-vdW-DF2": -2.28, "RPBE": -2.41}], "agreement": {"margin": 0.03, "all methods but RPBE": {"on_each_member's_sign": {"agree": 2, "disagree": 0}, "on_each_pair's_order": {"agree": 1, "disagree": 0}}, "all methods": {"on_each_member's_sign": {"agree": 2, "disagree": 0}, "on_each_pair's_order": {"agree": 1, "disagree": 0}}, "HSE06-D3(BJ) against r²SCAN+rVV10": {"on_each_member's_sign": {"agree": 2, "disagree": 0}, "on_each_pair's_order": {"agree": 1, "disagree": 0}, "mean_difference": -0.12, "mean_absolute_difference_as_percent_of_the_mean_size": 8.6, "mean_absolute_difference_in_changes_between_members_as_percent_of_their_mean_size": 5.0}, "rev-vdW-DF2 against r²SCAN+rVV10": {"on_each_member's_sign": {"agree": 2, "disagree": 0}, "on_each_pair's_order": {"agree": 1, "disagree": 0}, "mean_difference": 0.12, "mean_absolute_difference_as_percent_of_the_mean_size": 8.6, "mean_absolute_difference_in_changes_between_members_as_percent_of_their_mean_size": 7.9}, "RPBE against r²SCAN+rVV10": {"on_each_member's_sign": {"agree": 2, "disagree": 0}, "on_each_pair's_order": {"agree": 1, "disagree": 0}, "mean_difference": 0.05, "mean_absolute_difference_as_percent_of_the_mean_size": 3.6, "mean_absolute_difference_in_changes_between_members_as_percent_of_their_mean_size": 3.6}}}, {"quantity": "the segregation energy from a deep layer to the lowest site in the second outermost layer of the atoms that it replaces, with any cover left in place, in eV", "methods_and_checks": ["Plane-wave PAW DFT on slabs in the DFT code, with no zero-point terms. The structures were relaxed with r²SCAN+rVV10, and any other method is a single point on those. This sort of step missed our check against measurements. Against 6 measured segregation enthalpies on Si(001) and Ge(001), r²SCAN+rVV10 was off by 0.29 eV on average (53% of their mean size), and too low in 4. On the same structures the error was 0.30 eV (53%) in HSE06-D3(BJ), 0.26 eV (47%) in rev-vdW-DF2, 0.28 eV (51%) in RPBE. Of 9 differences over 0.3 eV between those cases, r²SCAN+rVV10 had the right sign in 8, and was off by 0.39 eV (72%) on average. The references are all one laboratory's, from growth that may not have reached equilibrium, and no compound was checked. RPBE has no dispersion term, so can put a state that dispersion binds, as it does a large adsorbed molecule, far too high. The methods' agreement is therefore also counted without it. "], "members": [{"member": "C sites", "note": "Its own record lists a doubt. On a finer k-mesh, r²SCAN+rVV10 gives 0.09 eV. The program warned of one of its states in HSE06-D3(BJ).", "r²SCAN+rVV10": 0.02, "HSE06-D3(BJ)": 0.13, "rev-vdW-DF2": 0.2, "RPBE": 0.09}, {"member": "Si sites", "note": "Its own record lists a doubt.", "r²SCAN+rVV10": -0.72, "HSE06-D3(BJ)": -0.82, "rev-vdW-DF2": -0.69, "RPBE": -0.7}], "agreement": {"margin": 0.03, "all methods but RPBE": {"on_each_member's_sign": {"agree": 1, "disagree": 0, "too_close_to_tell": 1}, "on_each_pair's_order": {"agree": 1, "disagree": 0}}, "all methods": {"on_each_member's_sign": {"agree": 1, "disagree": 0, "too_close_to_tell": 1}, "on_each_pair's_order": {"agree": 1, "disagree": 0}}, "HSE06-D3(BJ) against r²SCAN+rVV10": {"on_each_member's_sign": {"agree": 1, "disagree": 0, "too_close_to_tell": 1}, "on_each_pair's_order": {"agree": 1, "disagree": 0}, "mean_difference": 0.005, "mean_absolute_difference_as_percent_of_the_mean_size": 28.4, "mean_absolute_difference_in_changes_between_members_as_percent_of_their_mean_size": 28.4}, "rev-vdW-DF2 against r²SCAN+rVV10": {"on_each_member's_sign": {"agree": 1, "disagree": 0, "too_close_to_tell": 1}, "on_each_pair's_order": {"agree": 1, "disagree": 0}, "mean_difference": 0.105, "mean_absolute_difference_as_percent_of_the_mean_size": 28.4, "mean_absolute_difference_in_changes_between_members_as_percent_of_their_mean_size": 20.3}, "RPBE against r²SCAN+rVV10": {"on_each_member's_sign": {"agree": 1, "disagree": 0, "too_close_to_tell": 1}, "on_each_pair's_order": {"agree": 1, "disagree": 0}, "mean_difference": 0.045, "mean_absolute_difference_as_percent_of_the_mean_size": 12.2, "mean_absolute_difference_in_changes_between_members_as_percent_of_their_mean_size": 6.8}}}, {"quantity": "the segregation energy from a deep layer to a bare top site, whose covering atom goes to the gas as half a molecule, in eV", "methods_and_checks": ["Plane-wave PAW DFT on slabs in the DFT code, with no zero-point terms. The structures were relaxed with r²SCAN+rVV10, and any other method is a single point on those. This sort of step missed our check against measurements. Against 6 measured segregation enthalpies on Si(001) and Ge(001), r²SCAN+rVV10 was off by 0.29 eV on average (53% of their mean size), and too low in 4. On the same structures the error was 0.30 eV (53%) in HSE06-D3(BJ), 0.26 eV (47%) in rev-vdW-DF2, 0.28 eV (51%) in RPBE. Of 9 differences over 0.3 eV between those cases, r²SCAN+rVV10 had the right sign in 8, and was off by 0.39 eV (72%) on average. The references are all one laboratory's, from growth that may not have reached equilibrium, and no compound was checked. RPBE has no dispersion term, so can put a state that dispersion binds, as it does a large adsorbed molecule, far too high. The methods' agreement is therefore also counted without it. "], "members": [{"member": "C sites", "note": "Its own record lists a doubt. On a finer k-mesh, r²SCAN+rVV10 gives -1.66 eV. The program warned of one of its states in HSE06-D3(BJ).", "r²SCAN+rVV10": -1.73, "HSE06-D3(BJ)": -1.72, "rev-vdW-DF2": -1.56, "RPBE": -1.67}, {"member": "Si sites", "note": "Its own record lists a doubt.", "r²SCAN+rVV10": -2.96, "HSE06-D3(BJ)": -3.22, "rev-vdW-DF2": -2.95, "RPBE": -3.23}], "agreement": {"margin": 0.03, "all methods but RPBE": {"on_each_member's_sign": {"agree": 2, "disagree": 0}, "on_each_pair's_order": {"agree": 1, "disagree": 0}}, "all methods": {"on_each_member's_sign": {"agree": 2, "disagree": 0}, "on_each_pair's_order": {"agree": 1, "disagree": 0}}, "HSE06-D3(BJ) against r²SCAN+rVV10": {"on_each_member's_sign": {"agree": 2, "disagree": 0}, "on_each_pair's_order": {"agree": 1, "disagree": 0}, "mean_difference": -0.125, "mean_absolute_difference_as_percent_of_the_mean_size": 5.8, "mean_absolute_difference_in_changes_between_members_as_percent_of_their_mean_size": 22.0}, "rev-vdW-DF2 against r²SCAN+rVV10": {"on_each_member's_sign": {"agree": 2, "disagree": 0}, "on_each_pair's_order": {"agree": 1, "disagree": 0}, "mean_difference": 0.09, "mean_absolute_difference_as_percent_of_the_mean_size": 3.8, "mean_absolute_difference_in_changes_between_members_as_percent_of_their_mean_size": 13.0}, "RPBE against r²SCAN+rVV10": {"on_each_member's_sign": {"agree": 2, "disagree": 0}, "on_each_pair's_order": {"agree": 1, "disagree": 0}, "mean_difference": -0.105, "mean_absolute_difference_as_percent_of_the_mean_size": 7.0, "mean_absolute_difference_in_changes_between_members_as_percent_of_their_mean_size": 26.8}}}]}